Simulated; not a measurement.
{"title": "Ir dissolved in NiSi₂", "series": ["Guests in NiSi₂, between the sites", "Guests in NiSi₂, on the Ni site", "Guests in NiSi₂, on the Si site", "Ir in silicides, between the sites", "Ir in silicides, on a metal's site", "Ir in silicides, on a non-metal's site"], "method": "Plane-wave PAW DFT in our DFT code, in a neutral periodic cell of the ideal crystal, of fixed size, at 0 K, with no zero-point energy or spin–orbit coupling. The learned potential PET-MAD-S 1.6 proposed starting structures, and gives none of the values. r²SCAN relaxed them with quicker settings: a 2×2×2 k-mesh, a smearing of 0.2 eV, coarser grids, larger cores for a host's late metals, and plane waves that fade out around 390 eV. r²SCAN's energies are single points at those structures, on a 5×5×5 mesh (interpolated from a coarser one) with that cutoff at 570 eV and a search for lower electronic and magnetic states, and are extrapolated from a smearing of 0.1 eV to none. PBEsol, RPBE and optB86b-vdW gave single points on the coarse mesh, with spin only where r²SCAN has moments and with those structures stretched to each one's own lattice, and take r²SCAN's correction for the mesh.", "definitions": "A solution energy is that of putting one guest atom in the crystal, and is positive where that costs energy. The guest comes from face-centred cubic Ir. A removed host atom goes to a reservoir at either of two limits. Each is where the host meets that pure element (face-centred cubic Ni; diamond-cubic Si) or, if that comes first, where the other element's vacancies cost nothing. Each method has its own limits, which are named as in r²SCAN. These are outer bounds, which ignore antisites, the host's other compounds and any that the guest would form. A relaxation volume is by how much the defect would swell a free crystal, from the cell's pressure. The strain energy is roughly what that swelling would take off the solution energy, and hasn't been taken off. A route's highest saddle includes the making of any vacancy, and so is its activation energy in equilibrium, along its easiest direction. Routes and sites that aren't listed aren't compared, and may be lower.", "known_errors": "These solution energies haven't been checked against measurements. Interstitials' barriers in compounds haven't been checked against measurements. In compounds, activation energies were on average 51% off the measured ones, and 9 of 10 were too high. That misses our mark for the values. In tests, a final mesh 1.6 times as dense moved 9 solution energies by 0.03 eV on average (0.9% of their size, and 0.06 eV at most). Cells of twice the size moved 15 solution energies by 0.05 eV on average (1.4% of their size, and 0.19 eV at most). VASP in our DFT code's place moved 9 solution energies by 0.01 eV on average (0.3% of their size, and 0.03 eV at most).", "doubts": ["Some of these results are doubtful; see the notes after them."], "host": {"name": "NiSi₂", "structure": "fluorite", "space_group": "Fm-3m (225)", "r²SCAN lattice constants, Å": [5.386, 5.386, 5.386], "r²SCAN bulk modulus, GPa": 161, "supercell": "192 sites, at least 15.23 Å from their images", "formation energy, eV per atom": {"r²SCAN": -0.35, "PBEsol": -0.45, "RPBE": -0.31, "optB86b-vdW": -0.33}, "r²SCAN mean Bader charges, e": {"Ni": -0.97, "Si": 0.49}, "r²SCAN chemical potentials, in eV from the pure elements'": {"Ni-rich (where Si vacancies cost nothing)": {"Ni": -0.71, "Si": -0.17}, "Si-rich": {"Ni": -1.05, "Si": 0.0}}}, "sites": {"on the Ni site": {"solution energy, eV": {"against pure Ni": {"r²SCAN": -0.84, "PBEsol": -0.55, "RPBE": -0.7, "optB86b-vdW": -0.58}, "Ni-rich (where Si vacancies cost nothing)": {"r²SCAN": -1.55, "PBEsol": -0.55, "RPBE": -0.7, "optB86b-vdW": -0.58}, "Si-rich": {"r²SCAN": -1.89, "PBEsol": -1.9, "RPBE": -1.64, "optB86b-vdW": -1.57}}, "agreement": "r²SCAN, PBEsol, RPBE and optB86b-vdW put its value against pure Ni from -0.84 to -0.55 eV, a spread of 35% of r²SCAN's value.", "in r²SCAN": {"guest's nearest atoms' distances, Å": {"Si": [2.43, 2.43, 2.43, 2.43, 2.43, 2.43, 2.43, 2.43]}, "guest's Bader charge, e": -2.37, "guest's Bader volume, Å³": 23.0, "guest's moment, μB": 0.0, "relaxation volume, Å³": 6.1, "those distances in the perfect crystal, Å": {"Si": [2.33, 2.33, 2.33, 2.33, 2.33, 2.33, 2.33, 2.33]}, "guest's distance from the site, Å": 0.0, "largest move of a host atom, Å": 0.09, "strain energy of the fixed cell, eV": 0.01, "atoms around the guest (x y z from it, Å)": "Si -1.40 -1.40 -1.40; Si 1.40 1.40 1.40; Si 1.40 -1.40 1.40; Si -1.40 1.40 1.40; Si -1.40 -1.40 1.40; Si 1.40 -1.40 -1.40; Si -1.40 1.40 -1.40; Si 1.40 1.40 -1.40"}}, "on the Si site": {"solution energy, eV": {"against pure Si": {"r²SCAN": -0.99, "PBEsol": -0.52, "RPBE": -0.43, "optB86b-vdW": -0.53}, "Ni-rich (where Si vacancies cost nothing)": {"r²SCAN": -1.16, "PBEsol": -1.2, "RPBE": -0.9, "optB86b-vdW": -1.02}, "Si-rich": {"r²SCAN": -0.99, "PBEsol": -0.52, "RPBE": -0.43, "optB86b-vdW": -0.53}}, "agreement": "r²SCAN, PBEsol, RPBE and optB86b-vdW put its value against pure Si from -0.99 to -0.43 eV, a spread of 57% of r²SCAN's value.", "in r²SCAN": {"guest's nearest atoms' distances, Å": {"Si": [2.52, 2.52, 2.52, 2.52, 2.52, 2.52], "Ni": [2.59, 2.59, 2.6, 2.6]}, "guest's Bader charge, e": -1.07, "guest's Bader volume, Å³": 19.6, "guest's moment, μB": 0.0, "relaxation volume, Å³": -2.8, "those distances in the perfect crystal, Å": {"Ni": [2.33, 2.33, 2.33, 2.33], "Si": [2.69, 2.69, 2.69, 2.69, 2.69, 2.69]}, "guest's distance from the site, Å": 0.0, "largest move of a host atom, Å": 0.26, "strain energy of the fixed cell, eV": 0.0, "atoms around the guest (x y z from it, Å)": "Si 2.52 0.00 0.00; Si 0.00 0.00 2.52; Si 0.00 -2.52 0.00; Si 0.00 0.00 -2.52; Si 0.00 2.52 0.00; Si -2.52 0.00 0.00; Ni -1.50 -1.50 -1.50; Ni 1.50 -1.50 1.50; Ni -1.50 1.50 1.50; Ni 1.50 1.50 -1.50"}}, "added, as an interstitial": {"solution energy, eV": {"r²SCAN": 0.17, "PBEsol": 0.11, "RPBE": 0.1, "optB86b-vdW": 0.23}, "agreement": "r²SCAN, PBEsol, RPBE and optB86b-vdW put it from 0.10 to 0.23 eV, a spread of 76% of r²SCAN's value.", "in r²SCAN": {"form": "The guest is on a site of Ni, 0.01 Å from its centre. An atom of Ni (2.8 Å from the guest) lies off the sites, 2.35 Å from an atom of Si.", "guest's nearest atoms' distances, Å": {"Si": [2.42, 2.42, 2.42, 2.42, 2.45, 2.45, 2.45, 2.45], "Ni": [2.81]}, "guest's Bader charge, e": -2.28, "guest's Bader volume, Å³": 22.2, "guest's moment, μB": 0.0, "relaxation volume, Å³": 12.4, "atoms around the guest (x y z from it, Å)": "Si 1.40 1.39 1.40; Si 1.40 1.39 -1.40; Si -1.40 1.39 1.40; Si -1.40 1.39 -1.40; Si 1.44 -1.37 1.44; Si -1.44 -1.37 -1.44; Si 1.44 -1.38 -1.44; Si -1.44 -1.37 1.44; Ni -0.02 -2.81 0.00", "strain energy of the fixed cell, eV": 0.03}}}, "compared": {"Ni-rich (where Si vacancies cost nothing)": {"lowest of these sites": {"r²SCAN": "Ni site", "PBEsol": "Si site", "RPBE": "Si site", "optB86b-vdW": "Si site"}, "each route's highest saddle over the guest on its lowest site, eV": {"as an interstitial": {"r²SCAN": 5.23, "PBEsol": 4.56, "RPBE": 4.03, "optB86b-vdW": 4.32}, "by Ni vacancies": {"PBEsol": 7.4, "RPBE": 6.41, "optB86b-vdW": 6.66}, "by Si vacancies": {"PBEsol": 1.63, "RPBE": 1.4, "optB86b-vdW": 1.47}}, "lowest of these routes": {"r²SCAN": "by Si vacancies", "PBEsol": "by Si vacancies", "RPBE": "by Si vacancies", "optB86b-vdW": "by Si vacancies"}}, "Si-rich": {"lowest of these sites": {"r²SCAN": "Ni site", "PBEsol": "Ni site", "RPBE": "Ni site", "optB86b-vdW": "Ni site"}, "each route's highest saddle over the guest on its lowest site, eV": {"as an interstitial": {"r²SCAN": 5.57, "PBEsol": 5.26, "RPBE": 4.76, "optB86b-vdW": 4.87}, "by Ni vacancies": {"PBEsol": 5.39, "RPBE": 5.26, "optB86b-vdW": 5.24}, "by Si vacancies": {"r²SCAN": 2.7, "PBEsol": 3.69, "RPBE": 3.07, "optB86b-vdW": 3.0}}, "lowest of these routes": {"r²SCAN": "by Si vacancies", "PBEsol": "by Si vacancies", "RPBE": "by Si vacancies", "optB86b-vdW": "by Si vacancies"}}}, "notes_on_the_results": {"doubts": ["In r²SCAN the guest and a vacancy on the Si sites still repel by 0.24 eV when 4.66 Å apart. If that comes from the cell's size, that site's solution, binding and activation energies are off by up to as much.", "The route by Ni vacancies has doubts, which its own record lists.", "The route by Si vacancies has doubts, which its own record lists."]}, "run_times": ["r²SCAN relaxation of the perfect supercell, in our DFT code (192 atoms): 103 s on 16 vCPUs (AMD EPYC).", "r²SCAN single points at the full cutoff, on the fine mesh with a search for lower electronic states, and on the coarse mesh, in our DFT code, 5 runs (192 to 193 atoms): 68 to 89 s each on one H100.", "single points in PBEsol, RPBE, optB86b-vdW, in our DFT code, 4 runs (192 to 193 atoms): 13 to 25 s each on one H100.", "relaxations of a reference crystal or molecule in each functional, in our DFT code, 8 runs (1 to 8 atoms): 8 to 32 s each on 8 vCPUs (AMD EPYC, AMD EPYC 9755, Intel Xeon Platinum 8488C).", "a search for single sites' forms with the learned potential PET-MAD-S 1.6, which only proposes structures, 2 runs (192 atoms): 106 to 113 s each on 8 vCPUs (AMD EPYC, Intel Xeon).", "r²SCAN relaxations of one site, in our DFT code, 2 runs (192 atoms): 345 to 449 s each on 8 vCPUs (AMD EPYC 9755).", "a search for forms and paths with the learned potential PET-MAD-S 1.6, which only proposes structures, 2 runs (193 atoms): 2,517 to 3,195 s each on 16 vCPUs (Intel Xeon).", "a stretch of the search for the lowest path, which is many r²SCAN relaxations and elastic bands, in our DFT code, 2 runs (193 atoms): 162 to 426 s each on one H100.", "a search for forms and paths with the learned potential PET-OMat-S 1.0, which only proposes structures (193 atoms): 3,160 s on 8 vCPUs (Intel Xeon)."]}